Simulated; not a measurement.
{"subject": "Diffusion of one Sn adatom on Si(111), with one F on each top Si atom", "series": ["Adatoms on Si(111), with one F on each top Si atom, in which the adatom changes"], "substrate": "The cell has F₉H₉Si₅₄ and one adatom, in 11.53 × 11.53 Å at 120°, and is 25.6 Å high. The slab was cut from the bulk crystal, with 3 bilayers and an H-capped back. The lowest bilayer and its H are held. Its lattice constants are r²SCAN+rVV10's. The full, ordered layer is an idealised ending. The clean slab was relaxed in each semilocal method, also from one random shake, which found nothing lower by over 0.02 eV.", "method": {"r²SCAN+rVV10": "Plane-wave PAW in the DFT code, with a cutoff of 570 eV (the middle of a smooth one), 2 × 2 k-points centred on Γ, Gaussian smearing of 0.01 eV extrapolated to zero, and a dipole correction. Spin is collinear, with a free moment. Each site and saddle is converged to 0.03 eV/Å on DFT's own forces, and each saddle's DFT curvature along its path is negative or nearly zero, unless a doubt says otherwise. Forces had an SCF tolerance of 1e-6 eV an atom, which is looser than the default. Each energy had the default, and the program's search for lower electronic states.", "rev-vdW-DF2": "Converged in the same way in the same cell, with a cutoff of 510 eV. r²SCAN+rVV10's points didn't give its barriers, so it had a search of its own, from those paths.", "PBEsol": "Converged in the same way in the same cell, with a cutoff of 510 eV. Its points began at r²SCAN+rVV10's, and it had no search of its own for other sites or paths.", "HSE06+D3(BJ)": "Single points on r²SCAN+rVV10's structures, at 510 eV, with the search for lower electronic states. D3 has its published weights, under which its coefficients can jump along a path, so the barriers are HSE06's without it. Only each route's highest saddle was repeated.", "search": "The learned potential PET-MAD-S v1.6.0, corrected to this case's 91 r²SCAN+rVV10 points, proposed the structures. From 8 unlike places it found 4 sites and traced 5 paths between sites. Exchange with the surface's atoms isn't covered. Every energy here is DFT's, but which sites a saddle joins, and the stability of each point in other directions, rest on that corrected potential. Two uncorrected potentials also relaxed starts on and between the surface's caps. DFT tried 3 proposals of theirs, which gave a site under the lowest until then. Routes that stop at a minimum beneath the surface weren't sought.", "left_out": "The energies have no zero-point or thermal part, and no spin–orbit coupling. The cell is neutral, and the surface has no defects but those named."}, "known_errors": ["Against 87 measured barriers on flat faces, mostly of metals, r²SCAN+rVV10's median error is 26% (0.08 eV), more often too high than too low, which misses our mark of 20%. Between cases that share an adatom or a substrate and differ by over 0.1 eV, it has the right order in 169 of 186 pairs, with a mean error of 47% of the mean difference. The measurements have errors too, and those of different laboratories sometimes differ severalfold. Only 9 of them aren't on metals (Ge(001), Si(001), TiO2(110), graphene), and there the median error is 31% (0.09 eV), or 26% in PBEsol.", "Against 26 measured adsorption energies of metal atoms, nearly all on metals, r²SCAN+rVV10's median error is 26% (0.53 eV; always guessing the measured median gives 15%), and it binds too strongly in 21. That misses our mark of 10%.", "A harder search from other starts, begun on another potential, was made for 19 random cases of this sort (4 slower ones, on the less symmetric faces above all, had not ended, and may do worse). It changed 1 of 18 barriers by over 0.03 eV (+0.12 eV), and 3 more had a value in only one of the searches. Rearranged structures are only met by chance, and it met one over 0.1 eV below the usual search's lowest in 4 of those cases. In one its lowest site was 0.1 eV (3%) lower.", "Thicker or wider slabs of this sort weren't tried with an adatom."], "meanings": "An adsorption energy is from the clean slab and the free atom, and is negative where the atom binds. A barrier for hopping is the highest saddle on the lowest route that was found from the adatom's lowest site to a copy of it, less that site's energy. A structure counts as rearranged, and not as a site, if an atom of the slab has left its place, or if the adatom lies over 2 Å below where it would touch the slab from above (by covalent radii). The capping F isn't counted in that height, so a site may lie between the caps or under them. At a site no such F has come off the slab.", "doubts": ["Some of these results are doubtful; see the notes after them."], "energies_eV": {"barrier for hopping, in the easiest direction": {"r²SCAN+rVV10": 0.192, "PBEsol": 0.164, "HSE06": 0.219}, "adsorption energy": {"r²SCAN+rVV10": -0.984, "PBEsol": -1.295, "HSE06+D3(BJ)": -1.018}, "adsorption energy in the rearranged structure": {"r²SCAN+rVV10": -1.849}}, "not_found": ["The barrier for hopping in the easiest direction isn't given in rev-vdW-DF2, as its search lost a lower site.", "The adsorption energy isn't given in rev-vdW-DF2, as its search lost a lower site."], "agreement_between_methods": ["The barrier for hopping spans 0.055 eV among these 3 methods, or 29% of their mean size.", "The adsorption energy spans 0.311 eV among these 3 methods, or 28% of their mean size.", "They agree on the sign of each energy that more than one of them gives."], "routes_in_r²SCAN+rVV10": {"barrier for hopping, in the easiest direction": "Routes of this height span the whole plane. On the corrected potential one of them has 2 moves, of 1.1 and 2.7 Å, and advances by (-1.9, 3.3) Å."}, "sites_and_saddles_in_r²SCAN+rVV10": {"lowest site": {"nearest_neighbours_A": "2 F at 2.38, 1 Si at 2.71", "height_over_the_clean_slab's_outermost_atom_A": 0.9, "most_displaced_atom_of_the_slab": "F, by 1.37 Å, with its neighbours 1 Si at 1.69 Å", "adatom's_Hirshfeld_moment_muB": 0.0, "highest_filled_and_lowest_empty_level_at_the_sampled_k_points_from_the_vacuum_eV": {"r²SCAN+rVV10": [-5.27, -4.43], "HSE06+D3(BJ)": [-5.54, -4.26]}, "atoms_around_the_adatom_A": "Sn 0.00 0.00 0.00; F 0.48 2.10 -1.00; F 2.06 -0.64 -1.00; Si -1.51 -0.87 -2.07; F -2.55 -1.47 -0.87; Si 0.33 0.19 -3.44; Si 0.52 2.39 -2.69; Si 2.33 -0.74 -2.69; F -3.21 2.53 -0.88; F 0.59 -4.05 -0.88"}, "saddle of the hop": {"energy_over_the_lowest_site_eV": 0.192, "nearest_neighbours_A": "1 F at 2.47, 1 F at 2.49, 1 F at 2.95, 1 Si at 3.20, 1 Si at 3.21, 1 Si at 3.53, 1 Si at 3.60", "height_over_the_clean_slab's_outermost_atom_A": 0.79, "most_displaced_atom_of_the_slab": "F, by 0.30 Å", "adatom's_Hirshfeld_moment_muB": 0.07, "highest_filled_and_lowest_empty_level_at_the_sampled_k_points_from_the_vacuum_eV": {"r²SCAN+rVV10": [-4.97, -4.67], "HSE06+D3(BJ)": [-5.08, -4.6]}, "adatom's_rough_share_of_the_motion_along_the_path": 0.72, "atoms_around_the_adatom_A": "Sn 0.00 0.00 0.00; F -1.81 1.49 -0.79; F 0.41 -2.33 -0.78; F 2.48 1.40 -0.76; Si -1.60 1.31 -2.44; Si 0.35 -2.07 -2.43; Si 2.27 1.29 -2.37; Si -1.56 -0.92 -3.11; Si 0.35 2.39 -3.12; Si 2.26 -0.92 -3.13; F -3.48 -2.03 -0.78"}, "other site 1": {"energy_over_the_lowest_site_eV": 0.059, "nearest_neighbours_A": "2 F at 2.49, 1 Si at 3.19, 1 Si at 3.24, 1 Si at 3.25", "height_over_the_clean_slab's_outermost_atom_A": 0.9, "most_displaced_atom_of_the_slab": "F, by 0.39 Å", "adatom's_Hirshfeld_moment_muB": 1.12, "cell's_moment_muB": 2.0, "highest_filled_and_lowest_empty_level_at_the_sampled_k_points_from_the_vacuum_eV": {"r²SCAN+rVV10": [-5.06, -4.73]}, "atoms_around_the_adatom_A": "Sn 0.00 0.00 0.00; F 1.24 -1.95 -0.91; F -1.07 2.05 -0.91; Si -0.84 -0.49 -3.04; Si -0.90 1.80 -2.55; Si 1.11 -1.68 -2.55; F -2.98 -1.72 -0.87; F 3.04 1.76 -0.89; Si -2.81 -1.63 -2.47"}, "other site 2": {"energy_over_the_lowest_site_eV": 0.163, "nearest_neighbours_A": "3 F at 2.50, 1 Si at 3.21, 2 Si at 3.22, 1 Si at 3.76, 2 Si at 3.77", "height_over_the_clean_slab's_outermost_atom_A": 0.69, "most_displaced_atom_of_the_slab": "F, by 0.20 Å", "adatom's_Hirshfeld_moment_muB": 0.0, "highest_filled_and_lowest_empty_level_at_the_sampled_k_points_from_the_vacuum_eV": {"r²SCAN+rVV10": [-4.94, -4.54]}, "atoms_around_the_adatom_A": "Sn 0.00 0.00 0.00; F 2.08 1.21 -0.67; F -0.01 -2.41 -0.67; F -2.09 1.20 -0.67; Si 1.91 1.11 -2.33; Si -0.01 -2.22 -2.33; Si -1.93 1.11 -2.33; Si 1.91 -1.11 -3.05; Si -0.01 2.21 -3.05; Si -1.93 -1.11 -3.05"}, "rearranged structure": {"energy_over_the_lowest_site_eV": -0.865, "nearest_neighbours_A": "1 F at 1.94, 1 Si at 2.73", "height_over_the_clean_slab's_outermost_atom_A": 1.17, "most_displaced_atom_of_the_slab": "F, by 2.17 Å, with its neighbours 1 Sn at 1.94 Å", "adatom's_Hirshfeld_moment_muB": 0.0, "highest_filled_and_lowest_empty_level_at_the_sampled_k_points_from_the_vacuum_eV": {"r²SCAN+rVV10": [-5.98, -4.8]}, "atoms_around_the_adatom_A": "Sn 0.00 0.00 0.00; F -1.09 -1.60 0.18; Si 0.28 -0.55 -2.66; F -1.57 2.56 -1.19; F 2.15 2.66 -1.19; F -3.51 -0.47 -1.18; Si -1.61 0.50 -3.59"}}, "in_the_other_searches": {"rev-vdW-DF2": {"lowest site": {"nearest_neighbours_A": "3 F at 2.52, 2 Si at 3.25, 1 Si at 3.26, 3 Si at 3.81", "size_of_the_adatom's_moment_muB": 0.0}, "saddle of the easiest hop": {"nearest_neighbours_A": "1 F at 2.47, 1 F at 2.48, 1 F at 2.79, 1 Si at 3.00, 1 Si at 3.34, 1 Si at 3.35, 1 Si at 3.55", "size_of_the_adatom's_moment_muB": 0.26}}}, "clean_surface": {"band_edges_on_a_Γ_centred_3x3_mesh_from_the_vacuum_eV": {"r²SCAN+rVV10": [-6.69, -5.53], "HSE06+D3(BJ)": [-7.07, -5.48]}, "the_same_at_the_k_points_of_the_adatom's_runs,_which_can_miss_the_edges": {"r²SCAN+rVV10": [-6.69, -5.53], "HSE06+D3(BJ)": [-7.07, -5.47]}}, "free_atom": {"moment_muB": {"r²SCAN+rVV10": 2.0, "rev-vdW-DF2": 2.0, "PBEsol": 2.0, "HSE06+D3(BJ)": 2.0}, "has_fractional_occupations_in": ["rev-vdW-DF2", "PBEsol"]}, "notes_on_the_results": {"doubts": ["The search in r²SCAN+rVV10 ended with a site or path that DFT hadn't converged and that might change a barrier.", "r²SCAN+rVV10 converged on a lower minimum than the one given, which the search's last paths don't include, so it may have missed a lower site.", "rev-vdW-DF2 converged on a lower minimum than the one given, which the search's last paths don't include, so it may have missed a lower site.", "The search met a structure in which the atom has gone beneath the surface, or displaced or reacted with its atoms, and which is 0.86 eV lower in r²SCAN+rVV10 and 0.97 eV lower in rev-vdW-DF2. So any barriers are those of a metastable adatom, and the barrier to that structure, which wasn't calculated, may be lower.", "In r²SCAN+rVV10 and rev-vdW-DF2 a path between sites that is lower than the hop leads down into a rearranged structure, on the corrected potential. It wasn't counted as a hop, so the atom may well sink or react before it hops, and no rates are given.", "For the saddle of the hop, the program warned in HSE06+D3(BJ) that D3's coefficients switch near this geometry, which affects the adsorption energy."]}, "run_times": ["r²SCAN+rVV10 relaxation of a clean slab (72 atoms): 74 s on 16 vCPUs (AMD EPYC).", "search for sites and paths on the learned potential PET-MAD-S v1.6.0 (73 atoms): 181 s on 8 vCPUs (AMD EPYC).", "r²SCAN+rVV10 single points that steer the search in the DFT code, 14 runs (73 atoms): 11 to 39 s each on one H100.", "search for sites and paths on the learned potential PET-MAD-S v1.6.0, corrected to the DFT points so far, 17 runs (73 atoms): 185 to 645 s each on 8 vCPUs (AMD EPYC, Intel Xeon).", "r²SCAN+rVV10 points that settle a minimum, and its search for lower states, in the DFT code, 7 runs (73 atoms): 27 to 48 s each on one H100.", "r²SCAN+rVV10 points that settle a saddle, and its search for lower states, in the DFT code, 10 runs (73 atoms): 36 to 96 s each on one H100.", "search for sites between the caps, on the learned potential PET-MAD-S v1.6.0 (73 atoms): 77 s on 16 vCPUs (AMD EPYC).", "search for sites between the caps, on the learned potential PET-OMat-S v1.0.0 (73 atoms): 68 s on 16 vCPUs (AMD EPYC).", "r²SCAN+rVV10 single point of a clean slab, with the search for lower states, in the DFT code (72 atoms): 52 s on 16 vCPUs (AMD EPYC).", "r²SCAN+rVV10 states of a free atom in the DFT code (1 atoms): 113 s on 8 vCPUs (AMD EPYC).", "r²SCAN+rVV10 single point of a clean slab, for its band edges, in the DFT code (72 atoms): 9 s on one H200.", "r²SCAN+rVV10 single points for the adatom's vibrations in the DFT code, 2 runs (73 atoms): 16 to 24 s each on one H100.", "rev-vdW-DF2 relaxation of a clean slab, 2 runs (72 atoms): 16 to 64 s each on 16 vCPUs (AMD EPYC).", "rev-vdW-DF2 single point of a clean slab, with the search for lower states, in the DFT code (72 atoms): 41 s on 16 vCPUs (AMD EPYC).", "rev-vdW-DF2 states of a free atom in the DFT code (1 atoms): 86 s on 8 vCPUs (AMD EPYC).", "rev-vdW-DF2 points that settle a minimum, and its search for lower states, in the DFT code, 8 runs (73 atoms): 26 to 70 s each on one H100.", "rev-vdW-DF2 points that settle a saddle, and its search for lower states, in the DFT code, 9 runs (73 atoms): 40 to 180 s each on one H100.", "rev-vdW-DF2 single points that steer the search in the DFT code, 3 runs (73 atoms): 15 to 17 s each on one H100.", "PBEsol relaxation of a clean slab, 2 runs (72 atoms): 12 to 57 s each on 16 vCPUs (AMD EPYC).", "PBEsol single point of a clean slab, with the search for lower states, in the DFT code (72 atoms): 44 s on 16 vCPUs (AMD EPYC).", "PBEsol states of a free atom in the DFT code (1 atoms): 78 s on 8 vCPUs (AMD EPYC).", "PBEsol points that settle a minimum, and its search for lower states, in the DFT code, 3 runs (73 atoms): 25 to 46 s each on one H100.", "PBEsol points that settle a saddle, and its search for lower states, in the DFT code, 3 runs (73 atoms): 31 to 69 s each on one H100.", "HSE06+D3(BJ) single point of a clean slab, with the search for lower states, in the DFT code (72 atoms): 25 s on one H200.", "HSE06+D3(BJ) states of a free atom in the DFT code (1 atoms): 126 s on 8 vCPUs (AMD EPYC).", "HSE06+D3(BJ) single point of a clean slab, for its band edges, in the DFT code (72 atoms): 13 s on one H200.", "HSE06+D3(BJ) single points, with the search for lower states, in the DFT code (73 atoms): 41 s on one H100."]}